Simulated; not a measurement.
{"formula": "ZrFeP", "space_group": "P4/nmm", "property": "altermagnetism and spin splitting", "method": {"name": "r²SCAN", "program": "dft", "known_error": "Its classing of a given order agreed with a second analysis for all 137 antiferromagnets in our tests, so it is as sure as the calculated order and structure."}, "notes": ["The remaining notes are on the crystal's structure and ground state.", "r²SCAN puts the magnetic metals Cr, Fe and Co too low in energy beside many of their compounds, so one that has been made can seem unstable, most of all where that element is among its competing phases.", "In square sheets of Fe in tetrahedra, r²SCAN gives moments that are too large, and often a gap. Real crystals with such sheets are mostly metals, with smaller moments or, as in FeSe and LiFeAs, no magnetic order.", "r²SCAN can give a metal moments that are too large, or that the real one lacks, and can choose the wrong order."], "structure": {"origin_choice": 2, "cell": {"a": 3.622, "c": 6.759}, "sites": [["Zr", "2c", 0.25, 0.25, 0.3532], ["Fe", "2a", 0.75, 0.25, 0], ["P", "2c", 0.25, 0.25, 0.7614]], "relaxed_in": "r²SCAN", "starting_structure": "a calculated one from the Alexandria database"}, "values": {"is_altermagnet": false, "largest_spin_moment_within_a_sphere_μB": 2.59}, "ground_state": {"method": "r²SCAN", "program": "dft", "energy_above_hull_meV_per_atom": 8, "magnetic_order": "antiferromagnetic"}, "notes_on_the_results": {"notes": ["In the calculated order, spins are parallel out to 5.73 Å, and opposed in all of the Fe–Fe pairs at 6.76 Å and in all at 7.23 Å. The real crystal's pattern can be another.", "It isn't an altermagnet, since a translation takes one spin's atoms to the other's, which makes the two spins' bands the same at every k-point. None of the orders that were searched is one."]}}